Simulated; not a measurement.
{"formula": "HoAu3", "space_group": "Pmmn", "property": "a structure, formation energy and energy above competing phases from up to four learned potentials", "method": {"name": "a look by learned potentials, starting from the crystal as relaxed in r²SCAN", "program": "UPET 0.3.1; MACE 0.3.16; ASE 3.30", "run_in": "the learned potential PET-OMat", "as_run": ["Learned potentials relaxed the crystal again, with its symmetry kept, so the structure and all values here come from their relaxations and not from DFT's. They give no moments and no gap. This is PET-OMat's structure."], "in_general": "Up to four learned potentials, and not DFT, relax the crystal, its elements and its likeliest competing phases: PET-MAD 1.6 and PET-OMATPES, which learned r²SCAN, and PET-OMat and MACE-MPA-0, which learned PBE. The first that suits it gives the values. None has dispersion or tells magnetic orders apart. For nine in ten dense, nonmagnetic crystals, volume was within 1% of r²SCAN's, and energy above competing phases within 25 meV per atom. ASE relaxes each structure, and our own scripts compare their energies. A gas is taken as a solid, with a fixed correction to r²SCAN's gas in the potentials that learned that functional.", "caveats": ["PET-OMat learned PBE, so this tool's usual accuracy against r²SCAN doesn't hold here. In our tests its volumes were typically 2% larger than r²SCAN's, and its formation energies up to 0.3 eV per atom higher, though most of that cancelled in the energy above competing phases.", "Our PAW files hold the 4f electrons of Ho in the core, as those of a trivalent ion, so its 4f moments and levels are left out unless a method treats that shell by name."]}, "notes": ["potential | learned from | space group | volume (Å³ per atom) | formation energy (eV per atom) | height above the lowest mixture (meV per atom) | height above the formula's lowest other listed structure (meV per atom)", "PET-MAD is left out, since it didn't learn Ho soundly. PET-OMATPES is left out, since it learned Ho with 4f in the valence, where our DFT holds it in the core.", "PET-OMat learned PBE, so this tool's usual accuracy against r²SCAN doesn't hold here. In our tests its volumes were typically 2% larger than r²SCAN's, and its formation energies up to 0.3 eV per atom higher, though most of that cancelled in the energy above competing phases.", "Fixed settings of the potentials' relaxations of a crystal and its competing phases, unless a run says otherwise: BFGS moves the atoms and the cell together, in steps of up to 0.15 Å, until the forces are under 0.003 eV/Å or ten energies in a row lie within 0.04 meV per atom. It stops after 300 steps, or fewer in a cell of over 20 atoms, and has then settled only if its energy moved by under 2 meV per atom in the last fifth of those steps."], "values": {"volume_in_a_learned_potential_at_its_own_relaxed_structure_in_Å³_per_atom": 19.93, "formation_energy_in_a_learned_potential_at_its_own_relaxed_structures_in_eV_per_atom": -0.745, "energy_above_competing_phases_in_a_learned_potential_at_its_own_relaxed_structures_in_meV_per_atom": -23}, "structure": {"origin_choice": 2, "cell": {"a": 4.994, "b": 6.124, "c": 5.097}, "sites": [["Ho", "2a", 0.25, 0.25, 0.1559], ["Au", "2b", 0.25, 0.75, 0.1655], ["Au", "4e", 0.25, -0.0066, 0.6613]], "relaxed_in": "r²SCAN", "starting_structure": "a measured one from the Crystallography Open Database"}, "notes_on_the_results": {"notes": ["Learned potentials relaxed the crystal again, with its symmetry kept, so the structure and all values here come from their relaxations and not from DFT's. They give no moments and no gap. This is PET-OMat's structure.", "Relaxed HoAu₃: space group Pmmn, 8 atoms in the primitive cell, 19.93 Å³ per atom, 15.74 g/cm³", "{\"group\": \"Pmmn\", \"origin\": 2, \"cell\": {\"a\": 5.007, \"b\": 6.177, \"c\": 5.155}, \"sites\": [[\"Ho\", \"2a\", 0.25, 0.25, 0.1574], [\"Au\", \"2b\", 0.25, 0.75, 0.1697], [\"Au\", \"4e\", 0.25, -0.0056, 0.6632]]}", "Neighbours: Ho has 12 Au at 3.00 to 3.09 Å [anticuboctahedron]. Au1 has 8 Au (2 at 2.96, 2 at 3.02 and 4 at 3.08 Å) and 4 Ho (2 at 3.02 and 2 at 3.09 Å) [anticuboctahedron]. Au2 has 8 Au at 2.96 to 3.16 Å and 4 Ho (1 at 3.00, 1 at 3.05 and 2 at 3.07 Å) [anticuboctahedron].", "PET-OMat | PBE | Pmmn | 19.93 | −0.745 | −23 | −38", "MACE-MPA-0 | PBE | Pmmn | 20.00 | −0.725 | −32 | −32", "Each potential's energies are on its own scale. It relaxed the elements too, and the listed phases that were likeliest to compete: 2 compounds of other formulas and one other structure of this formula. In PET-OMat the energy above these competing phases is −23 meV per atom, which is the height above the mixture.", "In each potential, the lowest mixture is 62% HoAu₄ (from the Materials Project, space group I4/m) and 38% HoAu₂ (from the Materials Project, space group I4/mmm), by atoms. In PET-OMat, the formula's lowest other listed structure is HoAu₃ (structure by analogy, space group Cmcm). In MACE-MPA-0, it is HoAu₃ (structure by analogy, space group P6_3/mmc, relaxed from Cmcm).", "Relaxing the crystal took 11 steps in PET-OMat and 14 steps in MACE-MPA-0."]}, "run_times": {"this_calculation": ["The learned potentials MACE-MPA-0 and PET-OMat, relaxation in each, 7 runs: from 9 s (4 atoms) to 23 s (8 atoms) on 4 vCPUs, summing to 1.9 min.", "The learned potentials MACE-MPA-0, PET-MAD, PET-OMat and PET-OMATPES, relaxation in each (1 atom): 28 s on 4 vCPUs (AMD EPYC).", "Together these used 9.5 vCPU-minutes."]}}